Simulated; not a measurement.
{"formula": "Cs2CdSiSe4", "space_group": "Fddd", "property": "Bader charges", "method": {"name": "r²SCAN+rVV10, with Bader's analysis of the density", "program": "our DFT code", "known_error": "In our tests on over 100 crystals, our DFT code's and VASP's mean charges of an element differed by 0.01 e in the median, and by about 0.3 e at most, in perchlorates, where our DFT code's match a calculation with all the electrons."}, "notes": ["A Bader charge is not an oxidation state: in a salt it's usually smaller, and in an alloy it also counts how the atoms share the space.", "Our own script averages the atoms' charges, and gives any maximum of the density on a bond between two like atoms of a non-metal or metalloid to those atoms.", "The remaining notes are on the crystal's structure and ground state.", "The gap in r²SCAN+rVV10 is typically 20 to 30% too narrow, by our tests."], "structure": {"origin_choice": 2, "cell": {"a": 6.383, "b": 13.709, "c": 25.235}, "sites": [["Cs", "16g", 0.125, 0.125, 0.3028], ["Cd", "8a", 0.125, 0.125, 0.125], ["Si", "8b", 0.125, 0.125, 0.625], ["Se", "32h", 0.0841, 0.2793, 0.8224]], "relaxed_in": "r²SCAN+rVV10", "starting_structure": "a calculated one from the Alexandria database"}, "values": {"mean_charges_e": {"Cs": 0.82, "Cd": 0.72, "Si": 2.2, "Se": -1.14}, "mean_basin_volumes_Å3": {"Cs": 41.3, "Cd": 21.5, "Si": 8.4, "Se": 40.9}}, "ground_state": {"method": "r²SCAN+rVV10", "program": "our DFT code", "energy_above_hull_meV_per_atom": 27, "magnetic_order": "none"}, "run_times": {"this_property": ["Our DFT code, r²SCAN+rVV10 single point with Bader charges (16 atoms, 80 k-points): 27 s on 16 vCPUs (Intel Xeon)."]}}